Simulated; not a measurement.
{"formula": "RbNa2BO3", "space_group": "Pmmn", "property": "point defect", "of": {"defect": "N on O's site", "site": ["O", "4f", 0.5398, 0.25, 0.655]}, "method": {"name": "DD-RSH-CAM supercell at one k-point, with the atoms held where r²SCAN left them after a search in PBEsol, and corrected for its size", "program": "VASP 6.6.1, with our DFT code for the band gap and the permittivities, and pydefect 0.10.1 for the correction", "known_error": "Four deep acceptors' levels were 0.4 to 1.2 eV deeper than measured."}, "notes": ["Only the nearest neighbours are listed, so longer bonds may be left out.", "In our tests on nine oxides of Zn, Cd or main-group metals, DD-RSH-CAM's gap was always wider than the measured one, by 0.7 eV on average. So this gap may be too wide, and levels may lie nearer one edge or both than is given.", "The remaining notes are on the crystal's structure and ground state.", "The gap in r²SCAN is typically 20 to 30% too narrow, by our tests."], "caution": "Some of these results are doubtful; see the notes after them.", "structure": {"origin_choice": 2, "cell": {"a": 5.668, "b": 6.084, "c": 5.526}, "sites": [["Rb", "2a", 0.25, 0.25, 0.1104], ["Na", "4e", 0.25, 0.5187, 0.6343], ["B", "2b", 0.25, 0.75, 0.2133], ["O", "2b", 0.25, 0.75, 0.9639], ["O", "4f", 0.5398, 0.25, 0.655]], "relaxed_in": "r²SCAN", "starting_structure": "a measured one from the Crystallography Open Database"}, "values": {"host_band_gap_eV": 7.61, "stable_charges": null, "transition_levels": [{"charges": "+1/0", "above_valence_band_eV": null, "below_conduction_band_eV": null}, {"charges": "0/-1", "above_valence_band_eV": 5.34, "below_conduction_band_eV": 2.27}]}, "ground_state": {"method": "r²SCAN", "program": "our DFT code", "energy_above_hull_meV_per_atom": 0, "magnetic_order": "none"}, "notes_on_the_results": {"notes": ["Charges from +1 to −1 were calculated, in a supercell of 56 atoms whose images lie 10.0 Å apart. There, at one mean-value k-point, away from Γ, VASP relaxed ten defect structures with PBEsol, and then, with r²SCAN, the best at each charge that the defect held. A relaxation stops, often at its first step in the second functional, once it is predicted to gain under 4 meV more in the first or 8 meV in the second, and that gain is counted. One that runs out of steps may have up to 50 meV left. The size correction (after Kumagai and Oba) uses a static permittivity of 6.0 to 7.1 by axis. Of two sites it is on the one that is lowest at a charge of −1, by 0.18 eV in PBEsol. Its other charges were started only there, and on another site its levels may differ.", "VASP then ran DD-RSH-CAM on three of the defect's structures and on the perfect cell, with the atoms held. Those are the states that were stable in r²SCAN or might become so, and the hybrid hasn't tested any other charge. The valence-band top is the perfect cell's highest level, moved by r²SCAN's step from its k-point to the true top, and the gap of 7.6 eV is DD-RSH-CAM's by our DFT code. DD-RSH-CAM's share of exact exchange falls from 100% at short range to 40% at long range, which is the inverse of the crystal's electronic permittivity, and is half way between at 0.4 Å.", "The study in r²SCAN has these doubts. At a charge of +1, but for the move of the valence-band top to HSE06's, holes are bound hardly more deeply than in the perfect crystal, if at all, and may lie on the host. So that charge isn't counted. Whether a charge more positive than 0 is stable isn't known, since that turns on an energy that this method can't give. The hybrid ran only on its structures, so a level beside a charge of +1 isn't settled here either.", "As the Fermi level rises through the gap, the defect's charge seems to go from +1 to 0, then −1. (+1/0) isn't settled, and came out 0.69 eV above the valence-band top and 6.92 eV below the conduction-band bottom. (0/−1) lies 5.34 eV above the valence-band top and 2.27 eV below the conduction-band bottom.", "Counting from the valence-band top, the study from r²SCAN's energies, in HSE06's gap of 4.9 eV, has (+1/0) at 0.00 eV; (0/−1) at 3.15 eV. That puts (+1/0) 4.85 eV and (0/−1) 1.70 eV below HSE06's conduction-band bottom. Not all of that study's levels are settled.", "At a charge of −1, it has 1 B at 1.41 Å, where O had 1 B at 1.40 Å. At a charge of 0, with one unpaired electron and 79% of the atoms' spin on one N, it has 1 B at 1.43 Å, where O had 1 B at 1.40 Å. At a charge of +1, it has 1 B at 1.42 Å, where O had 1 B at 1.40 Å.", "At a charge of +1, DD-RSH-CAM leaves a force of 2.9 eV/Å, net of any in the perfect cell, on an atom, so that state might gain up to some tenths of an eV by relaxing."]}, "run_times": {"this_property": ["Our DFT code, r²SCAN DFPT permittivity and Born charges with their ground state (14 atoms, 54 k-points, further k-points of its own for the field's response): 11 s on 16 vCPUs (AMD EPYC).", "Our DFT code, RPA@r²SCAN dielectric matrix at one q-point with its ground state (14 atoms, 2 k-points, 795 empty bands, 150 eV screening cutoff): 14 s on 16 vCPUs (Intel Xeon).", "Our DFT code, DD-RSH-CAM single point (14 atoms, 36 k-points): 18 s on 16 vCPUs (AMD EPYC).", "Our DFT code, r²SCAN single point (14 atoms, 54 k-points): 8 s on 4 vCPUs (AMD EPYC).", "Our DFT code, HSE06 single point (14 atoms, 36 k-points): 22 s on 16 vCPUs (AMD EPYC).", "Our DFT code, r²SCAN single point with band energies (14 atoms, 108 k-points, bands at 4 k-points): 9 s on 4 vCPUs (AMD EPYC).", "Our DFT code, r²SCAN DFPT Γ-point phonons, permittivity and Born charges with their ground state (14 atoms, 54 k-points, further k-points of its own for the field's response): 25 s on 16 vCPUs (AMD EPYC).", "pydefect, finite-size charge corrections, 11 runs: 2 to 3 s each on 4 vCPUs (AMD EPYC), summing to 26 s.", "Its runs, timed or not, include those on the perfect crystal, and the semilocal search for the defect's structures."]}}